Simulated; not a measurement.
{"formula": "La3PdGe3", "space_group": "C2/m", "property": "electric field gradients and quadrupole couplings", "method": {"name": "r²SCAN", "program": "our DFT code", "known_error": "In our tests on 74 crystals, none a known magnet or with a U, 83 quadrupole couplings lay typically 10% from the measured ones, but small ones can be far off, and in four salts with nearly degenerate d orbitals Fe's Mössbauer splittings were mostly 1.6 to 3 times too large."}, "notes": ["The gradients are for atoms at rest. Vzz is the tensor's principal value of largest size. A coupling is the size of eQVzz/h, for the isotope's tabulated quadrupole moment Q (Stone, IAEA, INDC(NDS)-0833, 2021). A site's number counts its element's sites in the structure's order.", "The gradient at Pd is what is left of large parts that cancel. In our repeats of gradients over 0.3 × 10²¹ V/m² that passed our other checks, our DFT code's and VASP's sizes differed by over a quarter at 3 of 36 sites of Pd and 12 of 55 of Pt.", "The gradients are those of the magnetic state, whose order, uneven filling of the orbitals or slight distortion can give a site a gradient or an asymmetry that the structure's symmetry forbids. Where it makes a site's atoms differ, the largest is given. An NQR line leaves out the hyperfine field of that order, which would split it.", "The remaining notes are on the crystal's structure and ground state.", "r²SCAN can give a metal moments that are too large, or that the real one lacks, and can choose the wrong order."], "caution": "Some of these results are doubtful; see the notes after them.", "values": {"sites": {"La1": {"Vzz_1e21_V_per_m2": -3.73, "asymmetry": 0.46, "Vzz_axis": "at 18° to its shortest bond (to Ge)", "isotope": "139La", "quadrupole_coupling_size_MHz": 18.6, "highest_NQR_line_MHz": 3.89}, "La2": {"Vzz_1e21_V_per_m2": 3.4, "asymmetry": 0.55, "Vzz_axis": "at 65° to its shortest bond (to Ge)", "isotope": "139La", "quadrupole_coupling_size_MHz": 16.9, "highest_NQR_line_MHz": 3.52}, "La3": {"Vzz_1e21_V_per_m2": -7.33, "asymmetry": 0.09, "Vzz_axis": "towards a neighbouring Ge", "isotope": "139La", "quadrupole_coupling_size_MHz": 36.5, "highest_NQR_line_MHz": 7.82}, "Pd": {"Vzz_1e21_V_per_m2": 16.6, "asymmetry": 0.1, "isotope": "105Pd", "quadrupole_coupling_size_MHz": 265, "highest_NQR_line_MHz": 79.3}, "Ge1": {"Vzz_1e21_V_per_m2": 6.4, "asymmetry": 0.45, "isotope": "73Ge", "quadrupole_coupling_size_MHz": 30.3, "highest_NQR_line_MHz": 4.97}, "Ge2": {"Vzz_1e21_V_per_m2": -10.1, "asymmetry": 0.72, "isotope": "73Ge", "quadrupole_coupling_size_MHz": 47.8, "highest_NQR_line_MHz": 7.63}, "Ge3": {"Vzz_1e21_V_per_m2": 11.9, "asymmetry": 0.01, "isotope": "73Ge", "quadrupole_coupling_size_MHz": 56.6, "highest_NQR_line_MHz": 9.43}}}, "structure": {"cell": {"a": 11.266, "b": 4.471, "c": 15.242, "beta": 112.36}, "sites": [["La", "4i", 0.0858, 0, 0.3993], ["La", "4i", 0.1019, 0, 0.9245], ["La", "4i", 0.2624, 0, 0.223], ["Pd", "4i", 0.2197, 0, 0.6313], ["Ge", "4i", 0.3867, 0, 0.4414], ["Ge", "4i", 0.3894, 0, 0.925], ["Ge", "4i", 0.4473, 0, 0.773]], "relaxed_in": "r²SCAN", "starting_structure": "a guess, made by putting other elements into a known structure and scaling its cell"}, "ground_state": {"method": "r²SCAN", "program": "our DFT code", "energy_above_hull_meV_per_atom": 10, "magnetic_order": "antiferromagnetic", "kind_of_order_is_decided_in_this_method": false}, "notes_on_the_results": {"notes": ["At Pd, Ge1, Ge2 and Ge3, a coarser mesh of k-points may change the gradient by up to a quarter, or by 0.04 × 10²¹ V/m² where it is small.", "The remaining notes are on the crystal's structure and ground state.", "The crystal's relaxation moved far from the starting structure.", "The magnetic order is undecided, since the lowest states are too close to rank with confidence."]}, "run_times": {"this_property": ["Our DFT code, r²SCAN single point with electric field gradients, 2 runs (28 atoms, spin-polarised): 81 s (80 k-points) and 4.0 min (150 k-points) on 16 vCPUs (Intel Xeon)."]}}